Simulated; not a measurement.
{"formula": "K3NbO(PO4)2", "space_group": "P2_1/c", "property": "band gap", "method": {"name": "HSE06, without phonons or spin–orbit coupling, but for the values that name the coupling", "program": "dft"}, "values": {"band_gap_eV": 4.69, "gap_type": "direct", "valence_top_at": "Γ", "conduction_bottom_at": "Γ", "least_direct_gap_eV": 4.69, "band_gap_with_spin_orbit_eV": 4.69}, "structure": {"cell": {"a": 5.215, "b": 17.612, "c": 9.772, "beta": 89.98}, "sites": [["K", "4e", 0.2418, 0.1374, 0.0742], ["K", "4e", 0.2484, 0.0733, 0.4564], ["K", "4e", 0.2521, 0.7037, 0.0418], ["Nb", "4e", 0.2315, 0.5897, 0.6861], ["P", "4e", 0.2574, 0.2123, 0.7629], ["P", "4e", 0.2681, 0.5386, 0.3307], ["O", "4e", 0.0049, 0.18, 0.8314], ["O", "4e", 0.0718, 0.0261, 0.8611], ["O", "4e", 0.2198, 0.5804, 0.8641], ["O", "4e", 0.2245, 0.571, 0.1901], ["O", "4e", 0.2525, 0.5969, 0.4472], ["O", "4e", 0.252, 0.2009, 0.6103], ["O", "4e", 0.2917, 0.2069, 0.3096], ["O", "4e", 0.4604, 0.4989, 0.66], ["O", "4e", 0.4766, 0.162, 0.8299]], "relaxed_in": "r²SCAN", "starting_structure": "a calculated one from the Materials Project"}, "ground_state": {"method": "r²SCAN", "program": "dft", "energy_above_hull_meV_per_atom": 0, "band_gap_eV": 3.5, "magnetic_order": "none"}, "notes_on_the_results": {"notes": ["Spin–orbit coupling doesn't change the gap in r²SCAN on this structure, and so is taken not to change HSE06's."], "on_the_method": {"known_error": "In our tests on 35 oxides of early transition metals to which it gave over 4 eV, HSE06's gap was always wider than the measured one, mostly an edge of absorption, by 1.0 eV on average."}}, "run_times": {"this_property": ["HSE06 single point with band energies (60 atoms, 6 k-points, bands at 6 k-points): 43 s on 32 vCPUs (Intel Xeon).", "r²SCAN+SOC single point with band energies (60 atoms, 12 k-points, with a search for the band edges over many further k-points): 45 s on 16 vCPUs (AMD EPYC).", "Together these used 35 vCPU-minutes.", "Of these, the runs added for a study of the band edges with spin–orbit coupling (methods run: r²SCAN+SOC) used 12 vCPU-minutes.", "A calculation may also rest on runs that weren't added for it."]}}